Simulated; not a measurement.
{"formula": "LaYCu2Si2", "space_group": "P-3m1", "property": "surface energy and work function", "of": {"face": "(1 0 -1 0)", "termination": "CuSi, with LaY at 1.20 Å beneath it as cut"}, "method": {"name": "r²SCAN on a slab", "program": "dft", "known_error": "In our r²SCAN tests, work functions were 0.2 eV too low on average and up to 0.7 (37 faces of 16 crystals), and five elements' mean surface energies within 21% of measurement; compounds' are untested."}, "notes": ["The surface stress is rough: in our test on one face of a metal, it went from 0.8 to 1.9 N/m with the mesh and the thickness.", "The slab is bare and stoichiometric. A learned potential (PET-OMat) chose its cut and starting positions, from which r²SCAN relaxed it. A reconstruction may have been missed, and no other thickness was tried."], "caution": "Some of these results are doubtful; see the notes after them.", "values": {"surface_energy_J_per_m2": 1.74, "work_function_eV": 4.03, "tensile_surface_stress_averaged_over_directions_N_per_m": 0.1, "outer_atoms_move_out_from_slab_middle_A": {"Cu": -0.15, "Si": -0.15}}, "structure": {"cell": {"a": 4.162, "c": 7.991}, "sites": [["La", "1a", 0, 0, 0], ["Y", "1b", 0, 0, 0.5], ["Cu", "2d", "1/3", "2/3", 0.2705], ["Si", "2d", "1/3", "2/3", 0.7354]], "relaxed_in": "r²SCAN", "starting_structure": "a calculated one from the Open Quantum Materials Database", "slab": {"atoms": 24, "thickness_A": 14.4, "surface_cell": {"a": 4.16, "b": 7.99, "gamma": 90.0}}}, "ground_state": {"method": "r²SCAN", "program": "dft", "energy_above_hull_meV_per_atom": 0, "magnetic_order": "none"}, "notes_on_the_results": {"notes": ["Those differ slightly, which adds to the error of any difference between the runs, and can by itself fail a check.", "Relaxing forms new Cu–Si bonds of 2.44 Å in place of severed ones.", "The cut breaks 12.0 Cu–Si (2.40 Å), 6.0 La–Cu (3.23 Å), 6.0 La–Si (3.20 Å), 6.0 Y–Cu (3.02 Å) and 6.0 Y–Si (3.05 Å) bonds per nm², for the two new faces together."]}, "run_times": {"this_property": ["The learned potential PET-OMat, first guess at the structure, which DFT may not use (6 atoms): 7 s on 4 vCPUs (Intel Xeon).", "The learned potential PET-OMat, screening and relaxations of candidate slabs, 4 runs (at most 112 atoms): from 40 s (1 face) to 5.1 min (13 faces) on 16 vCPUs (AMD EPYC), summing to 7.8 min.", "r²SCAN relaxation in a fixed cell, 4 runs (cell with vacuum): from 17 s (12 atoms, 81 k-points, 5 steps) to 94 s (30 atoms, 36 k-points, 6 steps) on 16 vCPUs (Intel Xeon), summing to 3.6 min.", "r²SCAN single point, 3 runs: from 35 s (24 atoms, 91 k-points, cell with vacuum) to 83 s (30 atoms, 78 k-points, cell with vacuum) on 16 vCPUs (Intel Xeon), summing to 3.0 min.", "r²SCAN single point, 4 runs: from 20 s (6 atoms, 1,521 k-points) to 1.9 min (6 atoms, 1,950 k-points) on 4 vCPUs (Intel Xeon), summing to 4.1 min.", "r²SCAN single point (24 atoms, 104 k-points, cell with vacuum): 88 s on 16 vCPUs (Intel Xeon).", "Together these used 4.5 vCPU-hours.", "These runs were for 4 cuts of its faces together."]}}